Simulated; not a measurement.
{"formula": "Ca3SnO", "space_group": "Pm-3m", "property": "point defect", "of": {"defect": "interstitial H"}, "method": {"name": "r²SCAN supercell at one k-point, searched from several starting structures in PBEsol, corrected for its size, and set against HSE06's band edges", "program": "VASP 6.6.1, with our DFT code for the band edges and the permittivity, and pydefect 0.10.1 for the correction", "known_error": "Hydrogen's levels were 0.07 eV from measured ones on average in eight semiconductors; formation energies were 0.5 eV off for Schottky and Frenkel pairs, nearly all in halides, and a like calculation of neutral oxygen vacancies was 0.8 eV off."}, "notes": ["Charges from +1 to −1 were calculated, in a supercell of 50 atoms whose images lie 10.8 Å apart. There, at one mean-value k-point, away from Γ, VASP relaxed twelve defect structures with PBEsol, and then, with r²SCAN, the best at each charge that the defect held. A relaxation stops, often at its first step in the second functional, once it is predicted to gain under 4 meV more in the first or 8 meV in the second, and that gain is counted. One that runs out of steps may have up to 50 meV left. The size correction (after Kumagai and Oba) uses a static permittivity of 26, from our DFT code's perturbation theory with r²SCAN. That functional gives this crystal a direct gap of only 0.14 eV, so the permittivity is a rough one, from a coarse k-mesh that avoids the points of high symmetry.", "H₂ is taken as no richer than at 1000 K and 1 bar, and all else is at 0 K. Steam and hydrogen's other gaseous compounds are counted only as solids at 0 K, so in a crystal that hydrogen reduces easily the true formation energy is higher.", "The values leave out spin–orbit coupling.", "The remaining notes are on the crystal's structure and ground state.", "With spin–orbit coupling a gap in r²SCAN is usually too narrow, so it needn't be nearer the real one than the gap without."], "caution": "The crystal's structure or ground state is in some doubt; see the notes after the results.", "structure": {"cell": {"a": 4.817}, "sites": [["Ca", "3c", 0, 0.5, 0.5], ["Sn", "1a", 0, 0, 0], ["O", "1b", 0.5, 0.5, 0.5]], "relaxed_in": "r²SCAN", "starting_structure": "a measured one from the Crystallography Open Database"}, "values": {"host_band_gap_eV": 0.37, "stable_charges": [1, 0, -1], "transition_levels": [{"charges": "+1/0", "above_valence_band_eV": 0.24, "below_conduction_band_eV": 0.12}, {"charges": "0/-1", "above_valence_band_eV": 0.28, "below_conduction_band_eV": 0.09}], "formation_energy_with_fermi_level_at_valence_band_top_eV": {"+1": 1.32, "0": 1.56, "-1": 1.85}, "formation_energy_with_fermi_level_in_mid_gap_eV": 1.51, "growth_for_these_energies": {"favours_the_defect": "most", "chemical_potentials_from_elements_at_0_K_eV": {"H": -0.71}, "in_equilibrium_with": ["H₂ gas at 1000 K and 1 bar"]}, "unpaired_electrons": {"+1": 0, "0": 1, "-1": 0}}, "ground_state": {"method": "r²SCAN", "program": "our DFT code", "energy_above_hull_meV_per_atom": 0, "magnetic_order": "none"}, "notes_on_the_results": {"notes": ["Aligned by the mean electrostatic potential, HSE06's valence-band top lies 0.14 eV below r²SCAN's, and its conduction-band bottom 0.09 eV above r²SCAN's, whose gap is 0.14 eV with the supercell's settings. Unless it is said below, a deep level stays put while those edges move, so its depth changes by that edge's shift.", "At a charge of +1, it has 1 Sn at 1.92 Å. At a charge of 0, with one unpaired electron and 43% of the atoms' spin on two Sn and one H, it has 4 Ca at 2.37 Å and 2 Sn at 2.53 Å. At a charge of −1, it has 4 Ca at 2.30 to 2.32 Å and 2 Sn at 2.62 Å.", "The level (0/−1) lies inside r²SCAN's own conduction band, and would leave the gap if it moved with that edge to HSE06's. The level (0/−1) lies so near the conduction-band bottom that the charge −1 may not be stable. The charge 0 is stable by only 0.02 eV, which is within this method's error, so it may not be stable at all. Only its likeliest places were calculated, so a lower one may have been missed. Only the nearest neighbours are listed, so longer bonds may be left out.", "The remaining notes are on the crystal's structure and ground state.", "In r²SCAN, a gap as narrow as this crystal's is often half the real one, or less."]}, "run_times": {"this_property": ["Our DFT code, HSE06 single point (5 atoms, 128 k-points): 9 s on 16 vCPUs (AMD EPYC).", "Our DFT code, HSE06 single point with band energies, 4 runs (5 atoms, 128 k-points, bands at 2 k-points): 16 to 19 s each on 16 vCPUs (AMD EPYC), summing to 69 s.", "Our DFT code, r²SCAN single point with band energies (5 atoms, 256 k-points, bands at 4 k-points): 5 s on 4 vCPUs (AMD EPYC).", "Our DFT code, r²SCAN DFPT permittivity and Born charges with their ground state (5 atoms, 5×5×5 k-mesh): 31 s on 4 vCPUs (AMD EPYC).", "Our DFT code, r²SCAN DFPT Γ-point phonons with their ground state (5 atoms, 5×5×5 k-mesh): 1.7 min on 4 vCPUs (AMD EPYC).", "pydefect, finite-size charge corrections, 12 runs: 2 to 3 s each on 4 vCPUs (AMD EPYC), summing to 26 s.", "Its runs, timed or not, include those on the perfect crystal, and any on an element, but not those behind its hull of competing phases."]}}